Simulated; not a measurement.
{"formula": "KNaTeO3·3H2O", "space_group": "P31c", "property": "surface energy and band edges", "of": {"face": "(1 1 -2 0)", "terminations": ["H, with O (out of O3H) at 0.65 Å, H at 0.93 Å, O (out of OH) at 1.16 Å and H at 1.89 Å beneath it as cut", "H (out of OH), with O2H (out of O3H) at 0.52 Å, H at 1.00 Å and O at 1.70 Å beneath it as cut"]}, "method": {"name": "r²SCAN on a slab, with HSE06 for the band edges that are marked so", "program": "dft", "known_error": "In our tests on ten faces, ionisation energies were on average 0.4 eV off in HSE06 and 0.8 in r²SCAN, and up to 1.1 and 1.7 too low (MgO), and seven faces' affinities 0.3 and 0.4 eV off on average, and up to 0.9 and 1.2; the surface energy is untested."}, "notes": ["The band edges are the crystal's own, and leave out the face's states in the gap, which either side may hold.", "The cut isn't flat, but goes round some atoms.", "The slab's two sides differ, so its energy and stress are their means, and any pair of numbers is in the order of the terminations.", "The slab is bare and stoichiometric. A learned potential (PET-OMat) chose its cut and starting positions, from which r²SCAN relaxed it, with its middle held. A reconstruction may have been missed.", "The values leave out spin–orbit coupling.", "The remaining notes are on the crystal's structure and ground state.", "The gap in r²SCAN is typically 20 to 30% too narrow, by our tests."], "caution": "Some of these results are doubtful; see the notes after them.", "values": {"mean_surface_energy_J_per_m2": 0.42, "ionisation_energy_eV": [5.66, 5.46], "electron_affinity_eV": [1.09, 0.89], "ionisation_energy_hse06_eV": [6.23, 6.01], "electron_affinity_hse06_eV": [0.77, 0.55], "filled_surface_states_above_valence_top_eV": 0.55, "empty_surface_states_below_conduction_bottom_eV": 0.23, "mean_tensile_surface_stress_averaged_over_directions_N_per_m": 0.0, "outer_atoms_move_out_from_slab_middle_A": [{"H": 0.01}, {"H": 0.23}]}, "structure": {"cell": {"a": 6.518, "c": 8.863}, "sites": [["K", "2b", "1/3", "2/3", 0], ["Na", "2b", "1/3", "2/3", 0.4283], ["H", "6c", 0.0232, 0.4319, 0.707], ["H", "6c", 0.0565, 0.6829, 0.6971], ["Te", "2a", 0, 0, 0.4694], ["O", "6c", 0.0049, 0.5491, 0.2648], ["O", "6c", 0.0937, 0.2888, 0.5657]], "relaxed_in": "r²SCAN", "starting_structure": "a measured one from the Crystallography Open Database", "slab": {"atoms": 180, "thickness_A": 19.6, "surface_cell": {"a": 8.86, "b": 11.29, "gamma": 90.0}}}, "ground_state": {"method": "r²SCAN", "program": "dft", "energy_above_hull_meV_per_atom": 0, "magnetic_order": "none"}, "notes_on_the_results": {"notes": ["Relaxing forms new H–O bonds of 1.04 Å in place of severed ones.", "It moves O atoms by up to 2.2 Å, so the values are of a face that has rearranged, and may no longer end as it was cut.", "The lowest of the face's empty states lies only 1.12 eV under the lower of the two vacuum levels. If it's on that side, it may reach well outside the face.", "The cut breaks 8.0 K–O (2.84 to 3.00 Å) and 4.0 Na–O (2.48 Å) bonds per nm², besides 8.0 H–O (1.73 to 1.75 Å) contacts, for the two new faces together."]}, "run_times": {"this_property": ["The learned potential PET-OMat, first guess at the structure, which DFT may not use (30 atoms): 12 s on 4 vCPUs (Intel Xeon).", "The learned potential PET-OMat, screening and relaxations of candidate slabs, 6 runs: from 3.4 min (at most 128 atoms, 1 face) to 21 min (at most 128 atoms, 11 faces) on 16 vCPUs, summing to 42 min.", "r²SCAN relaxation in a fixed cell, 6 runs (cell with vacuum): from 19 s (60 atoms, 6 k-points, 8 steps) to 3.6 min (180 atoms, 4 k-points, 15 steps) on 16 vCPUs, summing to 6.4 min.", "r²SCAN single point, 11 runs (cell with vacuum): from 13 s (60 atoms, 12 k-points) to 1.9 min (180 atoms, 6 k-points) on 16 vCPUs, summing to 8.3 min.", "r²SCAN single point, 7 runs: from 17 s (30 atoms, 48 k-points) to 49 s (30 atoms, 60 k-points) on 4 vCPUs (Intel Xeon), summing to 4.2 min.", "r²SCAN single point with band energies, 3 runs (cell with vacuum): from 73 s (90 atoms, 12 k-points, bands at 20 k-points) to 96 s (180 atoms, 6 k-points, bands at 14 k-points) on 16 vCPUs, summing to 4.2 min.", "r²SCAN single point with band energies, 2 runs (30 atoms, bands at 1 k-point): 14 s (3×3×3 k-mesh) and 14 s (24 k-points) on 4 vCPUs (Intel Xeon).", "HSE06 single point with band energies (30 atoms, 3×3×3 k-mesh, bands at 2 k-points): 48 s on 16 vCPUs (Intel Xeon).", "HSE06 single point, 3 runs (4 k-points, cell with vacuum): from 24 s (60 atoms) to 4.0 min (120 atoms) on 16 vCPUs, summing to 5.5 min.", "Together these used 18 vCPU-hours.", "These runs were for 6 cuts of its faces together."]}}